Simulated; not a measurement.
{"formula": "Sr2LaIr", "space_group": "Amm2", "property": "one free layer's structure and bands, and the energy to peel it off the crystal", "method": {"name": "r²SCAN+rVV10", "program": "dft", "known_error": "In our tests its exfoliation energies lay within the wide scatter of measurements for three crystals and 35% under the one measurement for a fourth, and of gapless layers only graphene has been compared, whose work function it put 0.3 eV too low."}, "notes": ["The layer is polar, so its work functions are for its lower face and then its upper one, by the heights in its structure.", "The layer's values leave out spin–orbit coupling.", "The layer was relaxed with about 14 Å of vacuum between its images, keeping its symmetry, and wasn't tested for distortions or unstable vibrations. Its cell is converged to about 0.3% by its stress, with any steps made between relaxations in fixed cells.", "The space group and the ground state are the bulk crystal's, as are the sizes of the errors in the later notes, though their warnings about the method hold for the layer too."], "caution": "Some of these results are doubtful; see the notes after them.", "values": {"exfoliation_energy_meV_per_Å2": 48.9, "exfoliation_energy_meV_per_atom": 205, "layer_band_gap_eV": 0.0, "layer_states_at_fermi_level_per_eV_per_atom": 0.61, "layer_work_function_eV": [2.43, 2.31], "layer_step_in_vacuum_level_eV": 0.11, "layer_magnetic_order": "none", "layer_thickness_between_outermost_nuclei_Å": 5.56, "layer_strain_when_freed_percent": {"least": -0.7, "greatest": 0.7}, "layer_spacing_in_the_crystal_Å": 8.93, "shortest_contact_between_layers_Å": 4.37}, "structure": {"free_layer": {"layer_group_in_its_standard_setting": "pmm2", "cell": {"a": 3.933, "b": 4.253, "gamma": 90.0}, "columns": ["element", "x", "y", "height_Å"], "atoms": [["Sr", 0.0, 0.0, -2.782], ["Sr", 0.5, 0.0, 2.782], ["La", 0.0, 0.5, 0.106], ["Ir", 0.5, 0.0, -0.3]], "relaxed_in": "r²SCAN+rVV10"}, "bulk_crystal": {"cell": {"a": 3.905, "b": 4.282, "c": 17.854}, "sites": [["Sr", "2a", 0, 0, 0], ["Sr", "2b", 0.5, 0, 0.3171], ["La", "2a", 0, 0, 0.6649], ["Ir", "2b", 0.5, 0, 0.1436]], "relaxed_in": "r²SCAN+rVV10", "starting_structure": "a calculated one from the Alexandria database"}}, "ground_state": {"method": "r²SCAN+rVV10", "program": "dft", "energy_above_hull_meV_per_atom": 85, "magnetic_order": "none"}, "notes_on_the_results": {"notes": ["Those differ slightly, which adds to the error of any difference between the runs, and can by itself fail a check.", "The shortest contact between the crystal's layers is Sr–Sr, which may be partly a chemical bond, unlike those in the van der Waals crystals of our tests."]}, "run_times": {"this_property": ["r²SCAN+rVV10 single point, 3 runs (4 atoms, 1,456 k-points): 16 to 35 s each on 16 vCPUs (AMD EPYC), summing to 70 s.", "r²SCAN+rVV10 single point, 4 runs (4 atoms, 182 k-points, cell with vacuum): from 29 s to 6.4 min (spin-polarised) on 4 vCPUs (AMD EPYC), summing to 12 min.", "r²SCAN+rVV10 relaxation in a fixed cell, 4 runs (4 atoms, 182 k-points, cell with vacuum): from 24 s (3 steps) to 38 s (5 steps) on 16 vCPUs (AMD EPYC), summing to 2.0 min.", "r²SCAN+rVV10 single point with band energies (4 atoms, 182 k-points, bands at 156 k-points, cell with vacuum): 24 s on 16 vCPUs (AMD EPYC).", "Together these used 1.8 vCPU-hours."]}}